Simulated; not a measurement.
{"material": "amorphous Y₂O₃ on InGaP₂", "family": "amorphous insulators on silicon, germanium and other cubic channels", "design": {"channel": "InGaP2", "host": "Y", "guest": null, "share": 0.3, "nitrogen": 0}, "what": "one periodic stack of amorphous Y₂O₃ and InGaP₂(001), with two interfaces", "formula": "Ga24In24Y50O87P40", "method": "A stack is periodic, with two abrupt interfaces on InGaP₂(001), and has no native oxide, interlayer, hydrogen or fixed charge. Both of the channel's faces end in Ga and In. The insulator has just enough extra anions to take the electrons of the faces' cut bonds. The channel is an unstrained, ordered cell of eight atoms, and not a random alloy. The insulator was melted and quenched between the faces by the learned potential PET-MAD, with every mass set to 25 u, under restraints that keep the channel whole, its back bonds free of anions, the anions apart and the film unpolarised. Then r²SCAN relaxed it for up to about eight steps at one k-point, with the channel's inner planes held, and lined up the two sides by the potentials at their atoms. The insulator's edges are medians over 6 cells of the glass alone, which PET-MAD quenched and r²SCAN relaxed. They are from PBE0 with 1/ε∞ of exact exchange, in one snapshot of PET-MAD's zero-point and 300 K vibrations. The channel's edges are HSE06's at r²SCAN's lattice, with the valence edge raised as spin–orbit coupling raises r²SCAN's. The code is our DFT code, but for the channel's lattice and spin–orbit shift and the glass's ε∞, which are VASP's.", "check_against_measurements": {"summary": "This method failed its check, against internal photoemission from one group on 12 channels and photoemission from seven groups on silicon. Between channels, a change in the insulator's conduction edge over the channel's valence edge was 0.68 eV off (root mean square), where 0.5 was allowed and predicting no change gives 0.70. A change of insulator was 0.69 eV off for electrons, against 0.64, and 0.87 for holes, against 0.92. Without silica, both were about twice as far off as predicting no change. Against internal photoemission, the conduction edges of insulators other than silica lay 0.5 eV too low on silicon, on average, and 0.5 eV too high on germanium. Barriers for holes were 0.7 eV too high on average, and Al₂O₃'s and HfO₂'s on silicon 0.9 to 2.3 eV too high. Nine of the alloy channels weren't compared, SiGe among them. The channel's gap, which the barrier for electrons subtracts, is unchecked, as are the density, the permittivity and the bonds.", "properties": {}}, "caveats": ["The potential feels no long-range field, and it sets where the ions near the interface end up, and so the interface's dipole. Melting eight pairs again in r²SCAN moved their mean barriers by up to 0.7 eV, and the standard errors leave that out.", "A stack has a gap if r²SCAN gives it over 0.3 eV at its one k-point. The others are averaged in, and the mean is unsound if they are the majority.", "By our own rule, a cell is partly crystallised if its cations' strongest Bragg peak is over half a perfect crystal's. Glassy ones have 0.15 to 0.4 of it, and some lie between.", "The hybrid's gaps of these glasses can miss those of real films by about 2 eV either way. Silica's is 9.9 eV against a measured 8.9 (Afanas'ev and Stesmans, 2000)."], "this_stack": {"electron_barrier_ev": 1.908, "hole_barrier_ev": 1.814, "r2scan_gap_at_one_k_point_ev": 1.85}, "mean_of_all_stacks": {"electron_barrier_ev": 1.653, "hole_barrier_ev": 2.069, "percent_with_a_gap": 100.0}, "partly_crystallised": false, "strongest_bragg_peak_of_the_cations": 0.436, "mean_atom_of_the_channel_faces": {"bonds_to_insulator_anions": 2.062, "bonds_to_insulator_cations": 0.0, "bonds_along_the_face": 0.0, "share_with_under_four_bonds": 0.0}, "largest_force_left_ev_angstrom": 0.131, "quench_ps": 13.8, "structure_from_learned_potential": {"lattice_angstrom": [[11.355, 0.0, 0.0], [0.0, 11.355, 0.0], [0.0, 0.0, 32.293]], "sites_fractional": [["Ga", 0.9826, 0.9539, 0.4473], ["In", 0.2916, 0.2885, 0.4455], ["Ga", 0.0203, 0.485, 0.4301], ["In", 0.2252, 0.7079, 0.4388], ["Ga", 0.4964, 0.0147, 0.4383], ["In", 0.7241, 0.2141, 0.4471], ["Ga", 0.5009, 0.497, 0.4397], ["In", 0.7679, 0.719, 0.4428], ["P", 0.1332, 0.3575, 0.3923], ["P", 0.3811, 0.1336, 0.3964], ["P", 0.1109, 0.8621, 0.3985], ["P", 0.3883, 0.6233, 0.3953], ["P", 0.6169, 0.3631, 0.3995], ["P", 0.8905, 0.1174, 0.4034], ["P", 0.6145, 0.863, 0.4022], ["P", 0.8893, 0.6103, 0.392], ["Ga", 0.9978, 0.2422, 0.3528], ["In", 0.2451, 0.9983, 0.3542], ["Ga", 0.9979, 0.7468, 0.3509], ["In", 0.2519, 0.5, 0.35], ["Ga", 0.5003, 0.2498, 0.3518], ["In", 0.7499, 0.9969, 0.3557], ["Ga", 0.5015, 0.7525, 0.3524], ["In", 0.7428, 0.4907, 0.3518], ["P", 0.1144, 0.125, 0.3077], ["P", 0.3856, 0.375, 0.3077], ["P", 0.1144, 0.625, 0.3077], ["P", 0.3856, 0.875, 0.3077], ["P", 0.6144, 0.125, 0.3077], ["P", 0.8856, 0.375, 0.3077], ["P", 0.6144, 0.625, 0.3077], ["P", 0.8856, 0.875, 0.3077], ["Ga", 0.0, 0.0, 0.2637], ["In", 0.25, 0.25, 0.2637], ["Ga", 0.0, 0.5, 0.2637], ["In", 0.25, 0.75, 0.2637], ["Ga", 0.5, 0.0, 0.2637], ["In", 0.75, 0.25, 0.2637], ["Ga", 0.5, 0.5, 0.2637], ["In", 0.75, 0.75, 0.2637], ["P", 0.1144, 0.375, 0.2198], ["P", 0.3856, 0.125, 0.2198], ["P", 0.1144, 0.875, 0.2198], ["P", 0.3856, 0.625, 0.2198], ["P", 0.6144, 0.375, 0.2198], ["P", 0.8856, 0.125, 0.2198], ["P", 0.6144, 0.875, 0.2198], ["P", 0.8856, 0.625, 0.2198], ["Ga", 0.0, 0.25, 0.1758], ["In", 0.25, 0.0, 0.1758], ["Ga", 0.0, 0.75, 0.1758], ["In", 0.25, 0.5, 0.1758], ["Ga", 0.5, 0.25, 0.1758], ["In", 0.75, 0.0, 0.1758], ["Ga", 0.5, 0.75, 0.1758], ["In", 0.75, 0.5, 0.1758], ["P", 0.1144, 0.125, 0.1319], ["P", 0.3856, 0.375, 0.1319], ["P", 0.1144, 0.625, 0.1319], ["P", 0.3856, 0.875, 0.1319], ["P", 0.6144, 0.125, 0.1319], ["P", 0.8856, 0.375, 0.1319], ["P", 0.6144, 0.625, 0.1319], ["P", 0.8856, 0.875, 0.1319], ["Ga", 0.0037, 0.9993, 0.0875], ["In", 0.2484, 0.2523, 0.0891], ["Ga", 0.9923, 0.5078, 0.0889], ["In", 0.248, 0.7558, 0.0853], ["Ga", 0.5009, 0.0003, 0.0892], ["In", 0.7462, 0.2568, 0.0871], ["Ga", 0.497, 0.5119, 0.087], ["In", 0.751, 0.7496, 0.0882], ["P", 0.1216, 0.3978, 0.0481], ["P", 0.3871, 0.1247, 0.0469], ["P", 0.1233, 0.886, 0.0373], ["P", 0.3965, 0.6508, 0.0389], ["P", 0.6237, 0.4035, 0.0435], ["P", 0.8878, 0.1269, 0.0471], ["P", 0.6286, 0.8896, 0.0452], ["P", 0.8801, 0.6299, 0.0393], ["Ga", 0.014, 0.2575, 0.0133], ["In", 0.249, 0.0401, 0.993], ["Ga", 0.9832, 0.773, 0.9984], ["In", 0.2695, 0.5071, 0.0023], ["Ga", 0.4925, 0.274, 0.0126], ["In", 0.7704, 0.9941, 0.9977], ["Ga", 0.5295, 0.7872, 0.9932], ["In", 0.7139, 0.5557, 0.9895], ["Y", 0.9522, 0.8125, 0.9009], ["Y", 0.8034, 0.281, 0.5668], ["O", 0.284, 0.6016, 0.8232], ["O", 0.6962, 0.33, 0.7256], ["O", 0.4145, 0.1008, 0.6476], ["Y", 0.5255, 0.0782, 0.9241], ["Y", 0.7721, 0.4828, 0.7575], ["Y", 0.2647, 0.7742, 0.7244], ["O", 0.1297, 0.6297, 0.7506], ["Y", 0.9924, 0.4953, 0.9391], ["Y", 0.958, 0.0332, 0.7898], ["O", 0.1989, 0.4873, 0.9418], ["Y", 0.5401, 0.2461, 0.6186], ["Y", 0.2949, 0.6087, 0.5567], ["O", 0.8913, 0.8849, 0.5897], ["O", 0.6723, 0.1236, 0.5797], ["O", 0.7885, 0.9958, 0.8174], ["O", 0.5699, 0.6136, 0.649], ["O", 0.3877, 0.8654, 0.6837], ["Y", 0.2011, 0.0769, 0.8732], ["O", 0.5698, 0.193, 0.8033], ["O", 0.4938, 0.6419, 0.5432], ["Y", 0.7625, 0.8072, 0.7888], ["Y", 0.9996, 0.5512, 0.5204], ["Y", 0.5354, 0.7517, 0.598], ["O", 0.1659, 0.4577, 0.6733], ["O", 0.3038, 0.7374, 0.4972], ["O", 0.0114, 0.685, 0.9505], ["Y", 0.2693, 0.804, 0.8354], ["O", 0.5952, 0.1034, 0.4716], ["Y", 0.5253, 0.359, 0.8418], ["Y", 0.2756, 0.2285, 0.67], ["O", 0.4418, 0.0881, 0.7444], ["Y", 0.2871, 0.3123, 0.5551], ["Y", 0.7681, 0.5547, 0.8632], ["O", 0.1016, 0.5958, 0.4614], ["O", 0.3784, 0.7522, 0.8866], ["O", 0.6211, 0.8661, 0.5356], ["O", 0.6309, 0.8691, 0.6469], ["Y", 0.7347, 0.2855, 0.9378], ["O", 0.868, 0.2389, 0.8881], ["Y", 0.2655, 0.4729, 0.7575], ["O", 0.6151, 0.2403, 0.8886], ["O", 0.9048, 0.231, 0.8014], ["O", 0.859, 0.4692, 0.5598], ["O", 0.3983, 0.4154, 0.4738], ["Y", 0.05, 0.6051, 0.8135], ["Y", 0.0231, 0.9547, 0.6999], ["O", 0.9375, 0.4233, 0.7258], ["O", 0.7179, 0.6713, 0.5807], ["Y", 0.0102, 0.2136, 0.4947], ["O", 0.7161, 0.4071, 0.8227], ["Y", 0.5222, 0.971, 0.8025], ["O", 0.8081, 0.2388, 0.5016], ["Y", 0.9673, 0.1282, 0.9324], ["O", 0.7805, 0.4859, 0.9336], ["Y", 0.6518, 0.7215, 0.6964], ["O", 0.6529, 0.3956, 0.5904], ["O", 0.9114, 0.0659, 0.6508], ["Y", 0.0573, 0.0969, 0.6071], ["O", 0.4453, 0.4197, 0.7808], ["O", 0.6018, 0.6734, 0.9622], ["O", 0.5197, 0.9006, 0.9531], ["O", 0.0965, 0.7839, 0.6741], ["O", 0.1549, 0.939, 0.7513], ["Y", 0.525, 0.047, 0.5357], ["O", 0.1458, 0.4675, 0.5565], ["O", 0.073, 0.0093, 0.4908], ["O", 0.1076, 0.4182, 0.8007], ["O", 0.3677, 0.365, 0.8834], ["Y", 0.7525, 0.9983, 0.622], ["O", 0.2353, 0.2656, 0.7378], ["O", 0.3704, 0.6043, 0.7234], ["O", 0.7758, 0.0915, 0.9449], ["Y", 0.0127, 0.314, 0.8493], ["O", 0.6016, 0.6057, 0.4674], ["Y", 0.6729, 0.5416, 0.5346], ["O", 0.9656, 0.1302, 0.7292], ["Y", 0.4939, 0.7676, 0.4927], ["O", 0.3261, 1.0, 0.8291], ["Y", 0.2614, 0.0833, 0.7694], ["O", 0.3684, 0.3557, 0.9893], ["Y", 0.0431, 0.2915, 0.7536], ["Y", 0.779, 0.5296, 0.6258], ["Y", 0.3095, 0.9424, 0.6292], ["Y", 0.5205, 0.277, 0.7409], ["O", 0.118, 0.165, 0.9812], ["Y", 0.3906, 0.5314, 0.6546], ["Y", 0.2701, 0.2985, 0.9342], ["O", 0.8785, 0.3398, 0.6357], ["O", 0.3393, 0.6953, 0.6143], ["Y", 0.7403, 0.182, 0.8355], ["O", 0.3666, 0.4509, 0.5927], ["O", 0.113, 0.7194, 0.5476], ["O", 0.6644, 0.1322, 0.6677], ["O", 0.6283, 0.8868, 0.7425], ["O", 0.3959, 0.9131, 0.5675], ["O", 0.3768, 0.8069, 0.7799], ["O", 0.4357, 0.1966, 0.5642], ["Y", 0.8251, 0.2282, 0.6883], ["O", 0.1223, 0.1441, 0.8148], ["O", 0.6467, 0.6317, 0.7563], ["Y", 0.5312, 0.9932, 0.6937], ["O", 0.5874, 0.7883, 0.822], ["O", 0.1695, 0.0576, 0.6645], ["O", 0.8194, 0.6482, 0.5023], ["O", 0.1821, 0.2529, 0.6108], ["O", 0.1506, 0.9398, 0.5868], ["O", 0.9693, 0.5004, 0.8733], ["Y", 0.8036, 0.8164, 0.5353], ["Y", 0.3513, 0.5614, 0.8845], ["O", 0.117, 0.2368, 0.8987], ["O", 0.0803, 0.7653, 0.8507], ["Y", 0.0158, 0.5923, 0.6952], ["O", 0.4121, 0.9515, 0.4828], ["O", 0.7797, 0.7451, 0.8814], ["O", 0.5826, 0.2065, 0.9732], ["O", 0.9081, 0.8821, 0.7507], ["O", 0.9793, 0.5916, 0.6259], ["O", 0.4402, 0.339, 0.6762], ["O", 0.3227, 0.0997, 0.9327], ["O", 0.8591, 0.8704, 0.4701], ["O", 0.204, 0.2406, 0.4983], ["O", 0.5641, 0.9797, 0.8702], ["Y", 0.5763, 0.7936, 0.8905], ["Y", 0.4851, 0.6425, 0.791], ["O", 0.0466, 0.9879, 0.8955], ["Y", 0.0599, 0.4125, 0.6149], ["O", 0.9012, 0.8888, 0.9696], ["Y", 0.0431, 0.772, 0.6065], ["O", 0.8585, 0.6221, 0.8031], ["O", 0.9325, 0.3179, 0.9684], ["O", 0.5369, 0.559, 0.8601], ["Y", 0.2232, 0.9015, 0.5247], ["O", 0.9865, 0.215, 0.5606], ["O", 0.9765, 0.401, 0.476], ["O", 0.8119, 0.6161, 0.6903]]}, "structure_after_r2scan": {"lattice_angstrom": [[11.355, 0.0, 0.0], [0.0, 11.355, 0.0], [0.0, 0.0, 32.293]], "sites_fractional": [["Ga", 0.9722, 0.951, 0.4487], ["In", 0.2835, 0.2828, 0.4451], ["Ga", 0.0127, 0.4795, 0.4301], ["In", 0.217, 0.7016, 0.4397], ["Ga", 0.4943, 0.0054, 0.4375], ["In", 0.7162, 0.2073, 0.447], ["Ga", 0.4942, 0.4938, 0.4381], ["In", 0.7593, 0.7135, 0.4434], ["P", 0.1291, 0.3553, 0.3918], ["P", 0.3792, 0.13, 0.3965], ["P", 0.1059, 0.8602, 0.3997], ["P", 0.3833, 0.6242, 0.395], ["P", 0.6141, 0.3602, 0.3992], ["P", 0.8857, 0.1153, 0.4031], ["P", 0.6137, 0.8589, 0.4011], ["P", 0.8856, 0.6095, 0.3923], ["Ga", 0.9949, 0.2398, 0.3529], ["In", 0.2423, 0.9953, 0.355], ["Ga", 0.9959, 0.7453, 0.3515], ["In", 0.2495, 0.498, 0.3503], ["Ga", 0.4976, 0.2472, 0.3519], ["In", 0.7477, 0.9941, 0.3557], ["Ga", 0.4995, 0.7509, 0.3522], ["In", 0.741, 0.4888, 0.352], ["P", 0.1144, 0.125, 0.3077], ["P", 0.3856, 0.375, 0.3077], ["P", 0.1144, 0.625, 0.3077], ["P", 0.3856, 0.875, 0.3077], ["P", 0.6144, 0.125, 0.3077], ["P", 0.8856, 0.375, 0.3077], ["P", 0.6144, 0.625, 0.3077], ["P", 0.8856, 0.875, 0.3077], ["Ga", 0.0, 0.0, 0.2637], ["In", 0.25, 0.25, 0.2637], ["Ga", 0.0, 0.5, 0.2637], ["In", 0.25, 0.75, 0.2637], ["Ga", 0.5, 0.0, 0.2637], ["In", 0.75, 0.25, 0.2637], ["Ga", 0.5, 0.5, 0.2637], ["In", 0.75, 0.75, 0.2637], ["P", 0.1144, 0.375, 0.2198], ["P", 0.3856, 0.125, 0.2198], ["P", 0.1144, 0.875, 0.2198], ["P", 0.3856, 0.625, 0.2198], ["P", 0.6144, 0.375, 0.2198], ["P", 0.8856, 0.125, 0.2198], ["P", 0.6144, 0.875, 0.2198], ["P", 0.8856, 0.625, 0.2198], ["Ga", 0.0, 0.25, 0.1758], ["In", 0.25, 0.0, 0.1758], ["Ga", 0.0, 0.75, 0.1758], ["In", 0.25, 0.5, 0.1758], ["Ga", 0.5, 0.25, 0.1758], ["In", 0.75, 0.0, 0.1758], ["Ga", 0.5, 0.75, 0.1758], ["In", 0.75, 0.5, 0.1758], ["P", 0.1144, 0.125, 0.1319], ["P", 0.3856, 0.375, 0.1319], ["P", 0.1144, 0.625, 0.1319], ["P", 0.3856, 0.875, 0.1319], ["P", 0.6144, 0.125, 0.1319], ["P", 0.8856, 0.375, 0.1319], ["P", 0.6144, 0.625, 0.1319], ["P", 0.8856, 0.875, 0.1319], ["Ga", 0.0029, 0.9976, 0.0864], ["In", 0.2475, 0.2522, 0.0891], ["Ga", 0.992, 0.5086, 0.088], ["In", 0.2466, 0.7556, 0.0844], ["Ga", 0.5, 0.0004, 0.0887], ["In", 0.7462, 0.256, 0.0867], ["Ga", 0.4972, 0.5107, 0.0867], ["In", 0.7511, 0.7495, 0.0873], ["P", 0.1195, 0.3944, 0.0473], ["P", 0.3822, 0.122, 0.0465], ["P", 0.1183, 0.8808, 0.0347], ["P", 0.3935, 0.6458, 0.0381], ["P", 0.621, 0.3998, 0.0428], ["P", 0.8846, 0.1234, 0.0457], ["P", 0.6241, 0.8864, 0.044], ["P", 0.879, 0.6299, 0.0374], ["Ga", 0.0117, 0.2546, 0.0118], ["In", 0.2439, 0.0356, 0.9922], ["Ga", 0.9776, 0.7698, 0.9916], ["In", 0.2689, 0.4987, 0.0007], ["Ga", 0.4889, 0.2693, 0.0117], ["In", 0.7659, 0.9897, 0.9959], ["Ga", 0.523, 0.7789, 0.993], ["In", 0.712, 0.5518, 0.989], ["Y", 0.9277, 0.8203, 0.892], ["Y", 0.7786, 0.2705, 0.567], ["O", 0.2671, 0.5804, 0.824], ["O", 0.6676, 0.319, 0.7255], ["O", 0.3981, 0.0912, 0.6477], ["Y", 0.5192, 0.0697, 0.9262], ["Y", 0.744, 0.466, 0.7605], ["Y", 0.2416, 0.7526, 0.7226], ["O", 0.1084, 0.6092, 0.7498], ["Y", 0.9849, 0.4882, 0.9351], ["Y", 0.9523, 0.0181, 0.7913], ["O", 0.1948, 0.4822, 0.9399], ["Y", 0.523, 0.2296, 0.6199], ["Y", 0.2823, 0.596, 0.5599], ["O", 0.8753, 0.8749, 0.5916], ["O", 0.6557, 0.1112, 0.5799], ["O", 0.8265, 0.9401, 0.8355], ["O", 0.5717, 0.6056, 0.65], ["O", 0.3648, 0.8578, 0.6853], ["Y", 0.1967, 0.0731, 0.8713], ["O", 0.5657, 0.1684, 0.8059], ["O", 0.4812, 0.6293, 0.5444], ["Y", 0.7542, 0.7931, 0.7938], ["Y", 0.9884, 0.5442, 0.5205], ["Y", 0.5257, 0.7429, 0.5985], ["O", 0.1032, 0.3817, 0.6783], ["O", 0.2898, 0.7266, 0.4989], ["O", 0.9927, 0.6796, 0.944], ["Y", 0.248, 0.7878, 0.8341], ["O", 0.5882, 0.0965, 0.4716], ["Y", 0.5245, 0.3396, 0.8425], ["Y", 0.2548, 0.228, 0.6683], ["O", 0.4265, 0.071, 0.7464], ["Y", 0.2736, 0.3017, 0.5552], ["Y", 0.754, 0.5414, 0.8653], ["O", 0.0921, 0.5902, 0.4617], ["O", 0.3684, 0.7381, 0.8823], ["O", 0.6063, 0.8557, 0.5371], ["O", 0.614, 0.8603, 0.6481], ["Y", 0.7309, 0.2763, 0.9396], ["O", 0.8558, 0.2229, 0.8896], ["Y", 0.2579, 0.4619, 0.7654], ["O", 0.6055, 0.2284, 0.8916], ["O", 0.8672, 0.183, 0.8066], ["O", 0.8508, 0.4562, 0.5605], ["O", 0.3913, 0.4112, 0.4711], ["Y", 0.0275, 0.5851, 0.8128], ["Y", 0.0024, 0.9451, 0.7008], ["O", 0.9021, 0.4071, 0.7276], ["O", 0.708, 0.663, 0.5802], ["Y", 0.998, 0.2107, 0.4976], ["O", 0.7021, 0.4036, 0.8231], ["Y", 0.5011, 0.961, 0.8018], ["O", 0.7981, 0.2277, 0.5021], ["Y", 0.9639, 0.1169, 0.9323], ["O", 0.773, 0.4756, 0.9337], ["Y", 0.6504, 0.7192, 0.6984], ["O", 0.6327, 0.3914, 0.587], ["O", 0.8929, 0.0583, 0.6521], ["Y", 0.0388, 0.082, 0.6082], ["O", 0.4414, 0.4096, 0.7825], ["O", 0.5973, 0.667, 0.9614], ["O", 0.5055, 0.8888, 0.9517], ["O", 0.0786, 0.7733, 0.6746], ["O", 0.1318, 0.9224, 0.7521], ["Y", 0.5088, 0.0363, 0.5351], ["O", 0.1307, 0.4541, 0.5558], ["O", 0.0579, 0.0044, 0.4936], ["O", 0.0853, 0.3979, 0.7964], ["O", 0.3582, 0.3498, 0.8819], ["Y", 0.7357, 0.9902, 0.6235], ["O", 0.2435, 0.256, 0.7392], ["O", 0.3352, 0.5773, 0.7173], ["O", 0.7644, 0.0773, 0.9407], ["Y", 0.9876, 0.2877, 0.8439], ["O", 0.5923, 0.6018, 0.4672], ["Y", 0.6604, 0.5333, 0.5343], ["O", 0.9587, 0.1266, 0.7293], ["Y", 0.4791, 0.7568, 0.4939], ["O", 0.3108, 0.983, 0.8263], ["Y", 0.2425, 0.0678, 0.7667], ["O", 0.3697, 0.3504, 0.985], ["Y", 0.0447, 0.2907, 0.741], ["Y", 0.7616, 0.5197, 0.626], ["Y", 0.292, 0.9362, 0.6306], ["Y", 0.4962, 0.2608, 0.7421], ["O", 0.1171, 0.1645, 0.9794], ["Y", 0.4007, 0.5203, 0.6552], ["Y", 0.2561, 0.2896, 0.9332], ["O", 0.8427, 0.3283, 0.6363], ["O", 0.3372, 0.6822, 0.616], ["Y", 0.7237, 0.1218, 0.848], ["O", 0.3475, 0.4385, 0.5954], ["O", 0.0991, 0.7085, 0.5497], ["O", 0.6452, 0.1193, 0.6682], ["O", 0.6114, 0.8816, 0.7447], ["O", 0.375, 0.9047, 0.5668], ["O", 0.3543, 0.7785, 0.7788], ["O", 0.423, 0.1865, 0.5635], ["Y", 0.8032, 0.2201, 0.6914], ["O", 0.1103, 0.1322, 0.8127], ["O", 0.6282, 0.6226, 0.7557], ["Y", 0.5134, 0.9806, 0.6948], ["O", 0.5731, 0.7827, 0.8225], ["O", 0.1519, 0.0525, 0.6654], ["O", 0.8095, 0.6418, 0.5026], ["O", 0.1676, 0.235, 0.6071], ["O", 0.1314, 0.9241, 0.5893], ["O", 0.9546, 0.4806, 0.87], ["Y", 0.7904, 0.8095, 0.5362], ["Y", 0.3417, 0.5456, 0.8851], ["O", 0.1043, 0.2296, 0.8956], ["O", 0.0582, 0.7511, 0.8466], ["Y", 0.9926, 0.5633, 0.6956], ["O", 0.4094, 0.9386, 0.4805], ["O", 0.7571, 0.7296, 0.8807], ["O", 0.5834, 0.1912, 0.9758], ["O", 0.8768, 0.8808, 0.7488], ["O", 0.9718, 0.57, 0.6265], ["O", 0.4284, 0.3261, 0.6749], ["O", 0.3164, 0.0927, 0.9317], ["O", 0.8491, 0.8652, 0.4706], ["O", 0.1922, 0.2363, 0.4972], ["O", 0.5721, 0.979, 0.8697], ["Y", 0.565, 0.7834, 0.8911], ["Y", 0.4775, 0.6329, 0.7957], ["O", 0.0487, 0.981, 0.8944], ["Y", 0.0264, 0.3841, 0.61], ["O", 0.8998, 0.8927, 0.9655], ["Y", 0.0232, 0.7561, 0.6091], ["O", 0.8395, 0.6123, 0.8031], ["O", 0.928, 0.3107, 0.9669], ["O", 0.5272, 0.5473, 0.8614], ["Y", 0.2016, 0.8843, 0.5278], ["O", 0.9667, 0.2133, 0.5645], ["O", 0.9641, 0.3945, 0.475], ["O", 0.804, 0.6134, 0.6878]]}, "definitions": "The barrier for holes is the channel's valence edge less the insulator's, and that for electrons is the insulator's conduction edge less the channel's. By our own rule, the glass's valence edge passes over one filled level for every 20 anions, which in oxides usually puts it 0.2 to 0.7 eV under the highest, and with nitrogen can put it further. Its conduction edge passes over up to as many empty levels that are spread over fewer than ten atoms.", "run_times": ["r²SCAN and HSE06 on the channel's crystal in our DFT code (8 atoms): 85 s on 16 vCPUs (Intel Xeon).", "melt, quench and vibrations of the glass with PET-MAD, 6 runs (100 atoms): 794 to 1,457 s each on 4 vCPUs (AMD EPYC, Intel Xeon).", "r²SCAN relaxation of the glass in our DFT code, 6 runs (100 atoms): 71 to 793 s each on 16 vCPUs (AMD EPYC, Intel Xeon).", "levels of the glass in our DFT code, once with HSE06 and twice with dielectric-dependent PBE0, 6 runs (100 atoms): 268 to 374 s each on 16 vCPUs (AMD EPYC, Intel Xeon).", "melt and quench of the insulator on the channel with PET-MAD, 10 runs (225 atoms): 661 to 2,100 s each on 16 vCPUs (AMD EPYC, Intel Xeon).", "r²SCAN relaxation of the stack in our DFT code, 10 runs (225 atoms): 204 to 579 s each on 16 vCPUs (AMD EPYC, Intel Xeon)."]}